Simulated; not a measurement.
{"formula": "VMo2Cr6", "space_group": "C2/m", "property": "altermagnetism and spin splitting", "method": {"name": "r²SCAN", "program": "dft", "known_error": "Its classing of a given order agreed with a second analysis for all 137 antiferromagnets in our tests, so it is as sure as the calculated order and structure."}, "notes": ["The remaining notes are on the crystal's structure and ground state.", "r²SCAN puts the magnetic metals Cr, Fe and Co too low in energy beside many of their compounds, so one that has been made can seem unstable, most of all where that element is among its competing phases.", "r²SCAN can give a metal moments that are too large, or that the real one lacks, and can choose the wrong order."], "values": {"is_altermagnet": false, "largest_spin_moment_within_a_sphere_μB": 2.35}, "structure": {"cell": {"a": 9.52, "b": 3.005, "c": 9.015, "beta": 108.72}, "sites": [["V", "2a", 0, 0, 0], ["Mo", "4i", 0.3333, 0, 0.7787], ["Cr", "4i", 0.0021, 0, 0.3359], ["Cr", "4i", 0.3317, 0, 0.113], ["Cr", "4i", 0.3346, 0, 0.4436]], "relaxed_in": "r²SCAN", "starting_structure": "a calculated one from the Alexandria database"}, "ground_state": {"method": "r²SCAN", "program": "dft", "energy_above_hull_meV_per_atom": 113, "magnetic_order": "antiferromagnetic"}, "notes_on_the_results": {"notes": ["In the calculated order, spins are opposed in all of the Cr1–Cr3 pairs at 2.58 Å and in all at 2.60 Å. An element's sites are numbered as they come in the structure. The real crystal's pattern can be another.", "It isn't an altermagnet, since a translation takes one spin's atoms to the other's, which makes the two spins' bands the same at every k-point. None of the orders that were searched is one."]}}